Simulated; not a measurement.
{"formula": "Zr4RhPd", "space_group": "P4/mmm", "property": "relaxed structure and formation energy", "method": {"name": "r²SCAN", "program": "dft", "known_error": "On alloys and other crystals with few anions or none in our tests, it missed measured formation enthalpies by 0.05 eV per atom and volumes by 1.5% on average. Its competing phases and elements may have used any of our builds. Put on one zero, their energies agreed within 0.13 meV per atom in nine of ten, but about one magnetic run in fifty ended in another state."}, "notes": ["A learned potential took the relaxation's first steps, and DFT finished it. No distortion of lower symmetry was looked for, except any that an order of spins or orbitals brings, so the crystal may be unstable against one.", "The hull is built from a list of measured and predicted phases of these elements, in the same method. Most of those were relaxed by a learned potential and then loosely by DFT, which in a few left the potential's cell as it was.", "In our tests the cohesive energies of 22 transition metals missed by 0.4 eV per atom on average, and a compound carries its elements' errors in proportion.", "The states at the Fermi level are averaged over about 0.1 eV.", "A label such as Zr1 counts that element's sites, in the structure's order.", "The formation energy is relative to ω-Zr (lower in r²SCAN than its usual form), fcc Rh and fcc Pd (ferromagnetic in r²SCAN, unlike the real metal; the moments lower that metal by about 10 meV per Pd atom)."], "values": {"formation_energy_eV_per_atom": -0.538, "energy_above_hull_meV_per_atom": 3, "cohesive_energy_eV_per_atom": 5.92, "band_gap_eV": 0.0, "states_at_fermi_level_per_eV_per_atom": 0.76, "unenhanced_sommerfeld_coefficient_mJ_per_K2_per_mol_of_atoms": 1.79, "density_g_per_cm3": 8.08, "volume_Å3_per_atom": 19.66, "magnetic_order": "none", "dimensions_of_bonding": 3, "is_polar": false, "nearest_neighbours_Å": {"Zr–Rh": 2.85, "Zr–Pd": 2.9}, "neighbours": {"Zr1": "4 Pd at 2.90 Å and 9 Zr (4 at 3.11, 4 at 3.31 and 1 at 3.41 Å)", "Zr2": "4 Rh at 2.85 Å and 9 Zr (4 at 3.11, 1 at 3.25 and 4 at 3.31 Å)", "Rh": "8 Zr at 2.85 Å and 4 Rh at 3.31 Å", "Pd": "8 Zr at 2.90 Å and 4 Pd at 3.31 Å"}, "lowest_mixture_of_other_formulas": [{"formula": "Zr2Pd", "space_group": "I4/mmm", "share_of_atoms": 0.5, "formation_energy_eV_per_atom": -0.49, "structure_is_from": "the Materials Project"}, {"formula": "Zr2Rh", "space_group": "I4/mmm", "share_of_atoms": 0.5, "formation_energy_eV_per_atom": -0.591, "structure_is_by_analogy": true}], "energy_above_that_mixture_meV_per_atom": 3}, "structure": {"cell": {"a": 3.315, "c": 10.738}, "sites": [["Zr", "2g", 0, 0, 0.3414], ["Zr", "2h", 0.5, 0.5, 0.1516], ["Rh", "1a", 0, 0, 0], ["Pd", "1d", 0.5, 0.5, 0.5]], "relaxed_in": "r²SCAN", "before_relaxation": {"source": "a calculated one from the Open Quantum Materials Database", "space_group": "P4/mmm", "cell": {"a": 3.317, "c": 10.824}, "sites": [["Zr", "2g", 0, 0, 0.3406], ["Zr", "2h", 0.5, 0.5, 0.1518], ["Rh", "1a", 0, 0, 0], ["Pd", "1d", 0.5, 0.5, 0.5]]}}, "notes_on_the_results": {"notes": ["The Zr₂Rh in the mixture lies 7 meV per atom below a measured form, which is in space group I4/mcm (COD 1524522).", "Another structure of this formula, one from OQMD in space group Cmmm, lies 5 meV per atom below the crystal, which counts as a tie, and has nearly the same volume.", "No lower state came from starting with parallel or opposed spins."]}, "run_times": {"relaxation_and_ground_state": ["The learned potential PET-MAD, first guess at the structure, which DFT may not use (6 atoms): 10 s on 4 vCPUs (Intel Xeon).", "r²SCAN single point, 19 runs: from 6 s (6 atoms, 256 k-points, light settings) to 29 s (12 atoms, 128 k-points, spin-polarised, light settings) on 4 vCPUs (AMD EPYC), summing to 4.8 min.", "r²SCAN relaxation (6 atoms, 324 k-points, 5 steps): 13 s on 4 vCPUs (AMD EPYC).", "r²SCAN single point with band energies (6 atoms, 392 k-points, bands at 198 k-points): 18 s on 4 vCPUs (AMD EPYC).", "Together these used 22 vCPU-minutes."]}}